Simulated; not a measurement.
{"formula": "Cr2NiB2", "space_group": "P4/mbm", "property": "electric field gradients and quadrupole couplings", "method": {"name": "r²SCAN", "program": "our DFT code", "known_error": "In our tests on 74 crystals, none a known magnet or with a U, 83 quadrupole couplings lay typically 10% from the measured ones, but small ones can be far off, and in four salts with nearly degenerate d orbitals Fe's Mössbauer splittings were mostly 1.6 to 3 times too large."}, "notes": ["The gradients are for atoms at rest. Vzz is the tensor's principal value of largest size. A coupling is the size of eQVzz/h, for the isotope's tabulated quadrupole moment Q (Stone, IAEA, INDC(NDS)-0833, 2021).", "The gradient at Ni is less sure than the known error says. In our repeats of gradients over 0.3 × 10²¹ V/m² that passed our other checks, our DFT code's and VASP's sizes differed by over a quarter at 17 of 48 sites of Ni and 12 of 44 of Ir, against 4% of all others.", "The gradients are those of the magnetic state, whose order, uneven filling of the orbitals or slight distortion can give a site a gradient or an asymmetry that the structure's symmetry forbids. Where it makes a site's atoms differ, the largest is given. An NQR line leaves out the hyperfine field of that order, which would split it.", "The remaining notes are on the crystal's structure and ground state.", "r²SCAN puts the magnetic metals Cr, Fe and Co too low in energy beside many of their compounds, so one that has been made can seem unstable, most of all where that element is among its competing phases.", "r²SCAN can give a metal moments that are too large, or that the real one lacks, and can choose the wrong order."], "caution": "Some of these results are doubtful; see the notes after them.", "structure": {"cell": {"a": 5.34, "c": 3.149}, "sites": [["Cr", "4g", 0.1745, 0.6745, 0], ["Ni", "2b", 0, 0, 0.5], ["B", "4h", 0.3834, 0.8834, 0.5]], "relaxed_in": "r²SCAN", "starting_structure": "a calculated one from the Alexandria database"}, "values": {"sites": {"Cr": {"Vzz_1e21_V_per_m2": 1.16, "asymmetry": 0.7, "isotope": "53Cr", "quadrupole_coupling_size_MHz": 4.21, "highest_NQR_line_MHz": 2.27}, "Ni": {"Vzz_1e21_V_per_m2": -2.17, "asymmetry": 0.0, "isotope": "61Ni", "quadrupole_coupling_size_MHz": 8.52, "highest_NQR_line_MHz": 4.26}, "B": {"Vzz_1e21_V_per_m2": 0.22, "asymmetry": 0.24, "Vzz_axis": "at right angles to c", "isotope": "11B", "quadrupole_coupling_size_MHz": 0.216, "highest_NQR_line_MHz": 0.109}}}, "ground_state": {"method": "r²SCAN", "program": "our DFT code", "energy_above_hull_meV_per_atom": 17, "magnetic_order": "antiferromagnetic"}, "notes_on_the_results": {"notes": ["By Löwdin's projections, B's p orbital along the axis of Vzz holds 0.93 electrons, and the two across it 0.92 each on average. These counts move charge from anions to cations, so they compare only between sites with like neighbours, and to about 0.03 electron. In our tests an imbalance of under 0.2 electron followed the gradient poorly.", "At Cr and Ni, a coarser mesh of k-points may change the gradient by up to a quarter, or by 0.04 × 10²¹ V/m² where it is small.", "The remaining notes are on the crystal's structure and ground state.", "Another structure of this formula, one built by analogy with a form of W₂NiB₂, in space group Immm, lies 10 meV per atom below the crystal."]}, "run_times": {"this_property": ["Our DFT code, r²SCAN single point with electric field gradients, 2 runs (20 atoms, spin-polarised): 43 s (490 k-points) and 71 s (1,008 k-points) on 16 vCPUs (Intel Xeon).", "Our DFT code, r²SCAN single point (20 atoms, 490 k-points, spin-polarised): 52 s on 16 vCPUs (Intel Xeon).", "Together these used 44 vCPU-minutes."]}}